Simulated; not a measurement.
{"series": "Core levels after a step on bare monoclinic ZrO₂(-111): first MCl₄ dissociates at its bond to Cl; and in this step the fragment gives Cl to the face", "what_changes": "the central atom M", "about": "These values are gathered from the members' own records, and the series may have further members that aren't given here. A pair of members is compared in the methods that have both. The methods disagree on it if two put it in opposite orders, each by more than any stated margin, and it's otherwise too close to tell if one is within that margin. Signs are counted likewise. A percentage is null where the mean size is within the margin. Agreement between methods doesn't show that they're right.", "quantities": [{"quantity": "Cl 2p3/2 binding energy from the clean face's vacuum level, in eV", "methods_and_checks": ["Plane-wave PAW DFT in VASP 6.6.1, as the difference of total energies with and without a core hole, corrected on a surface for the hole's periodic images. Each functional takes the same structure, which r²SCAN+rVV10 in our DFT code relaxed, mostly from a learned potential's proposal. Each element's binding energies are tied to one measured line, so the functionals' agreement on their size shows little, and it's their changes between members that test them. The runs have a frozen core, and on our test molecules r²SCAN's 2p shifts of Al, Si, P and S were on average 6 to 7% larger than all-electron PySCF's, by up to 0.6 eV, and some metals' were off by as large a share or more. A small shift whose initial- and final-state parts nearly cancel can be off by a larger one. A member with unlike atoms of an element gives the sort that its note names. Unless the quantity names an element, that atom can be of another element from one member to the next, as the one that binds comes first. Outside metals each face has its own zero, its vacuum level, so a change of binding energy between faces includes that of their potentials, and spectra wouldn't show it as it stands. Members can differ in their site and coverage, and their own records have the known errors."], "members": [{"member": "Hf", "note": "2p3/2 of Cl, bonded to 2 Zr of the surface; its sort is unchecked against measurements", "r²SCAN": 203.17, "HSE06": 203.2, "PBEsol": 203.24}, {"member": "Ti", "note": "2p3/2 of Cl, bonded to 2 Zr of the surface; its sort is unchecked against measurements", "r²SCAN": 203.18, "HSE06": 203.21, "PBEsol": 203.24}], "agreement": {"margin": 0.1, "all methods": {"on_each_member's_sign": {"agree": 2, "disagree": 0}, "on_each_pair's_order": {"agree": 0, "disagree": 0, "too_close_to_tell": 1}}, "HSE06 against r²SCAN": {"on_each_member's_sign": {"agree": 2, "disagree": 0}, "on_each_pair's_order": {"agree": 0, "disagree": 0, "too_close_to_tell": 1}, "mean_difference": 0.03, "mean_absolute_difference_as_percent_of_the_mean_size": 0.0, "mean_absolute_difference_in_changes_between_members_as_percent_of_their_mean_size": null}, "PBEsol against r²SCAN": {"on_each_member's_sign": {"agree": 2, "disagree": 0}, "on_each_pair's_order": {"agree": 0, "disagree": 0, "too_close_to_tell": 1}, "mean_difference": 0.065, "mean_absolute_difference_as_percent_of_the_mean_size": 0.0, "mean_absolute_difference_in_changes_between_members_as_percent_of_their_mean_size": null}}}, {"quantity": "shift from the substrate's own line, of a surface atom that the species has changed, in eV", "methods_and_checks": ["Plane-wave PAW DFT in VASP 6.6.1, as the difference of total energies with and without a core hole, corrected on a surface for the hole's periodic images. Each functional takes the same structure, which r²SCAN+rVV10 in our DFT code relaxed, mostly from a learned potential's proposal. Each element's binding energies are tied to one measured line, so the functionals' agreement on their size shows little, and it's their changes between members that test them. The runs have a frozen core, and on our test molecules r²SCAN's 2p shifts of Al, Si, P and S were on average 6 to 7% larger than all-electron PySCF's, by up to 0.6 eV, and some metals' were off by as large a share or more. A small shift whose initial- and final-state parts nearly cancel can be off by a larger one. A member with unlike atoms of an element gives the sort that its note names. Unless the quantity names an element, that atom can be of another element from one member to the next, as the one that binds comes first. Outside metals each face has its own zero, its vacuum level, so a change of binding energy between faces includes that of their potentials, and spectra wouldn't show it as it stands. Members can differ in their site and coverage, and their own records have the known errors."], "members": [{"member": "Hf", "note": "3d5/2 of surface Zr bonded to 6 O, and to Cl of the species; its sort is unchecked against measurements", "r²SCAN": 0.18, "HSE06": 0.21, "PBEsol": 0.15}, {"member": "Ti", "note": "3d5/2 of surface Zr bonded to 6 O, and to Cl of the species; its sort is unchecked against measurements", "r²SCAN": 0.19, "HSE06": 0.2, "PBEsol": 0.16}], "agreement": {"margin": 0.1, "all methods": {"on_each_member's_sign": {"agree": 2, "disagree": 0}, "on_each_pair's_order": {"agree": 0, "disagree": 0, "too_close_to_tell": 1}}, "HSE06 against r²SCAN": {"on_each_member's_sign": {"agree": 2, "disagree": 0}, "on_each_pair's_order": {"agree": 0, "disagree": 0, "too_close_to_tell": 1}, "mean_difference": 0.02, "mean_absolute_difference_as_percent_of_the_mean_size": 10.8, "mean_absolute_difference_in_changes_between_members_as_percent_of_their_mean_size": null}, "PBEsol against r²SCAN": {"on_each_member's_sign": {"agree": 2, "disagree": 0}, "on_each_pair's_order": {"agree": 0, "disagree": 0, "too_close_to_tell": 1}, "mean_difference": -0.03, "mean_absolute_difference_as_percent_of_the_mean_size": 16.2, "mean_absolute_difference_in_changes_between_members_as_percent_of_their_mean_size": null}}}]}